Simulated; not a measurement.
{"formula": "La3S4", "space_group": "I-43d", "property": "relaxed structure and ground state", "method": {"name": "rVV10", "program": "VASP 6.6.1", "in_general": "The crystal is relaxed with density functional theory in VASP, a plane-wave PAW code, using rVV10, a nonlocal van der Waals functional, with spin. DFT starts from a learned potential's guess (PET-MAD or PET-OMat) where that lies near the starting structure, and from the starting structure too where the guess goes far. A few collinear magnetic orders are tried wherever a moment survives, and the relaxation keeps the starting symmetry unless such an order lowers it. All this is at 0 K, for perfectly ordered crystals, without zero-point energy, spin–orbit coupling or a Hubbard U. VASP gives the energies, forces and stresses, and our own optimiser moves the atoms and the cell, with the stress corrected for the finite cutoff."}, "structure": {"cell": {"a": 8.813}, "sites": [["La", "12a", 0.375, 0, 0.25], ["S", "16c", 0.0745, 0.0745, 0.0745]], "relaxed_in": "rVV10", "starting_structure": "a measured one from the Crystallography Open Database", "before_relaxation": {"space_group": "I-43d", "cell": {"a": 8.73}, "sites": [["La", "12a", 0.375, 0, 0.25], ["S", "16c", 0.075, 0.075, 0.075]]}}, "values": {"volume_Å3_per_atom": 24.44, "density_g_per_cm3": 5.29, "formation_energy_eV_per_atom": -2.267, "band_gap_eV": 0.0, "magnetic_order": "none"}, "measured": ["Measured at an unlisted temperature: a = 8.730 Å (Bulletin de la Societe Chimique de France, page 30, 1969; COD 1539565). The relaxed volume is 2.9% larger. In the measured cell, the relaxed fractional coordinates put every atom within 0.01 Å of its measured place."], "notes_on_the_results": {"notes": ["Relaxed La₃S₄: space group I-43d, 14 atoms in the primitive cell, 24.44 Å³ per atom, 5.29 g/cm³", "Neighbours: La has 8 S (4 at 2.97 and 4 at 3.14 Å). S has 6 La (3 at 2.97 and 3 at 3.14 Å).", "Formation energy: −2.267 eV per atom, from double hcp La (space group P6_3/mmc) and orthorhombic S₈ (space group Fddd).", "Magnetism: no moments. No lower state came from starting with parallel spins.", "Band gap (rVV10): none, so it is a metal. The density of states at the Fermi level, averaged over about 0.1 eV, is 1.04 per eV per atom."]}, "run_times": {"this_calculation": ["VASP, rVV10 single point, 4 runs (14 atoms): from 74 s (3×3×3 k-mesh, spin-polarised, light settings) to 2.4 min (6×6×6 k-mesh) on 16 vCPUs (AMD EPYC), summing to 6.8 min.", "The learned potential PET-OMat, finite-difference Hessian to precondition DFT's relaxation (14 atoms): 10 s on 4 vCPUs (AMD EPYC).", "VASP, rVV10 relaxation (14 atoms, 4×4×4 k-mesh, 4 steps): 3.8 min on 16 vCPUs (AMD EPYC).", "VASP, rVV10 single point with band energies (14 atoms, 5×5×5 k-mesh, bands at 32 k-points): 3.4 min on 16 vCPUs (AMD EPYC).", "Together these used 3.7 vCPU-hours."]}}